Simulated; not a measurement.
{"formula": "Ba8Pd3Au", "space_group": "R-3m", "property": "relaxed structure and formation energy", "method": {"name": "r²SCAN+rVV10", "program": "dft", "known_error": "On layered crystals in our tests, it missed measured formation enthalpies by 0.08 eV per atom and volumes by 1.9% on average. Its competing phases and elements may have used any of our builds. Put on one zero, their energies agreed within 0.13 meV per atom in nine of ten, but about one magnetic run in fifty ended in another state."}, "notes": ["A learned potential took the relaxation's first steps, and DFT finished it. No distortion of lower symmetry was looked for, except any that an order of spins or orbitals brings, so the crystal may be unstable against one.", "The values with spin–orbit coupling rest on a further run, with no atom moved and the spins started along c. All the others leave it out.", "The hull is built from a list of measured and predicted phases of these elements, in the same method. Most of those were relaxed by a learned potential and then loosely by DFT, which in a few left the potential's cell as it was.", "In our tests the cohesive energies of 22 transition metals missed by 0.4 eV per atom on average, and a compound carries its elements' errors in proportion.", "The states at the Fermi level are averaged over about 0.1 eV.", "A label such as Ba1 counts that element's sites, in the structure's order.", "The formation energy is relative to bcc Ba, fcc Pd (ferromagnetic in r²SCAN+rVV10, unlike the real metal; the moments lower that metal by about 10 meV per Pd atom) and fcc Au.", "Our list of phases has no other structure of this formula, so none was compared."], "caution": "Some of these results are doubtful; see the notes after them.", "values": {"formation_energy_eV_per_atom": -0.44, "energy_above_hull_meV_per_atom": 3, "cohesive_energy_eV_per_atom": 3.35, "band_gap_eV": 0.0, "states_at_fermi_level_per_eV_per_atom": 0.62, "unenhanced_sommerfeld_coefficient_mJ_per_K2_per_mol_of_atoms": 1.46, "density_g_per_cm3": 4.98, "volume_Å3_per_atom": 44.85, "magnetic_order": "ferromagnetic", "kind_of_order_is_decided_in_this_method": false, "net_moment_μB_per_formula_unit": 0.74, "formation_energy_with_spin_orbit_eV_per_atom": -0.437, "band_gap_with_spin_orbit_eV": 0.0, "dimensions_of_bonding": 2, "is_polar": false, "nearest_neighbours_Å": {"Ba–Pd": 3.15, "Ba–Au": 3.23}, "neighbours": {"Ba1": "3 Pd at 3.17 Å", "Ba2": "2 Pd at 3.15 Å and 1 Au at 3.23 Å", "Pd": "6 Ba (4 at 3.15 and 2 at 3.17 Å) [octahedron, angles 86 to 94°]", "Au": "6 Ba at 3.23 Å [octahedron, angles 86 to 94°]"}, "lowest_mixture_of_other_formulas": [{"formula": "Ba2Pd", "space_group": "R3m", "share_of_atoms": 0.656, "formation_energy_eV_per_atom": -0.415, "structure_is_from": "OQMD"}, {"formula": "Ba3Au2", "space_group": "R-3", "share_of_atoms": 0.208, "formation_energy_eV_per_atom": -0.629, "structure_is_from": "the Materials Project"}, {"formula": "Ba10Pd3", "space_group": "C2", "share_of_atoms": 0.135, "formation_energy_eV_per_atom": -0.3, "structure_is_from": "our own calculations"}], "energy_above_that_mixture_meV_per_atom": 3}, "structure": {"cell": {"a": 9.25, "c": 21.79}, "sites": [["Ba", "6c", 0, 0, 0.2454], ["Ba", "18h", 0.1624, 0.8376, 0.0877], ["Pd", "9d", 0.5, 0, 0.5], ["Au", "3b", 0, 0, 0.5]], "relaxed_in": "r²SCAN+rVV10", "before_relaxation": {"source": "a calculated one from the Alexandria database", "space_group": "R-3m", "cell": {"a": 9.405, "c": 22.362}, "sites": [["Ba", "6c", 0, 0, 0.2443], ["Ba", "18h", 0.1625, 0.8375, 0.0889], ["Pd", "9d", 0.5, 0, 0.5], ["Au", "3b", 0, 0, 0.5]]}}, "notes_on_the_results": {"notes": ["The strongest bonds, judged by their lengths, form layers, and the shortest contact between those is Ba–Ba at 4.62 Å.", "The relaxed crystal is itself among the listed phases, one from Alexandria.", "The magnetic order is undecided, since no order with opposed spins was tried. DFT often gives a metal weak moments that the real one lacks, so this one's may not be real.", "Its states at the Fermi level have no value with spin–orbit coupling, since the ground state and the further runs with it and without it don't all have the same net moment, which may or may not be the coupling's doing."]}, "run_times": {"relaxation_and_ground_state": ["The learned potential PET-MAD, first guess at the structure, which DFT may not use (12 atoms): 14 s on 4 vCPUs (AMD EPYC).", "r²SCAN+rVV10 single point, 2 runs (12 atoms): 12 s (4×4×4 k-mesh, light settings) and 27 s (3×3×3 k-mesh, spin-polarised) on 4 vCPUs (AMD EPYC).", "r²SCAN+rVV10 single point, 2 runs (12 atoms, 4×4×4 k-mesh, spin-polarised, light settings): 12 to 13 s each on 16 vCPUs (AMD EPYC).", "r²SCAN+rVV10 relaxation, 4 runs (12 atoms): from 17 s (4×4×4 k-mesh, 6 steps) to 32 s (243 k-points, spin-polarised, 2 steps) on 16 vCPUs (AMD EPYC), summing to 92 s.", "r²SCAN+rVV10 single point with band energies (12 atoms, 243 k-points, bands at 60 k-points, spin-polarised): 59 s on 16 vCPUs (AMD EPYC).", "r²SCAN+rVV10 single point with density of states (12 atoms, 50 k-points, 400-point k-mesh for the density of states, spin-polarised): 28 s on 16 vCPUs (AMD EPYC).", "r²SCAN+rVV10+SOC single point with density of states (12 atoms, 50 k-points, 400-point k-mesh for the density of states): 91 s on 16 vCPUs (AMD EPYC).", "Together these used 82 vCPU-minutes."]}}